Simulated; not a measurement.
{"defect": "a vacancy of O", "place": "3.7 Å from the electrode's outer plane at interface 2, in the amorphous HfO₂", "stack": "amorphous HfO₂ between Pt(111) electrodes", "series": ["A vacancy of O, in a stack of amorphous HfO₂ between Pt(111) electrodes, by its depth"], "model": "The clean cell has 213 atoms and an area of 101 Å², with sides of 10.0 and 10.0 Å. It repeats the electrode and the oxide with no vacuum, so it's a shorted capacitor with two interfaces, whose outer planes of metal are 19.1 Å apart. The electrode is 5 atomic planes of fcc Pt(111). It has r²SCAN's lattice. The oxide has its exact formula, with no further oxygen for the electrode. So thin a glass lies partly in layers along the electrodes. The learned potential PET-MAD melted the oxide and cooled it over 19 ps to its bulk's density, with springs that kept the electrode whole and the layers from mixing. r²SCAN took the lowest of 3 such stacks, tried 28 local disturbances on it (none of the last round lowered it by over 0.06 eV), and relaxed its atoms and period. It is one model, and a real interface has many structures. A barrier comes from a straight line through the oxide's inner potentials, extended towards the metal, though in a glass they can bend. ", "method": "Plane-wave PAW DFT, with waves that fade out about a cutoff of 510 eV and end at 561, a shifted 2×2×1 k-mesh and 0.2 eV of Gaussian smearing, extrapolated to none. The meta-GGA r²SCAN and the screened hybrid HSE06 each relaxed all the atoms, and the meta-GGA LAK is a single point on r²SCAN's structures. Each functional's last run had a search for lower electronic states, and a free spin unless a note says otherwise. A hybrid gives the oxide the widest gap of these, and is the least suited to the metal. The learned potential PET-MAD relaxed 17 starts at this site. r²SCAN relaxed 3 of the resulting forms and the unrelaxed site, and then the lowest with its ions moved as for a higher and a lower charge. HSE06 began from r²SCAN's lowest, from any near rival of another charge, from the unrelaxed site, and with those moves if a level lay near the Fermi level. Before r²SCAN's lowest form was chosen, another learned potential relaxed 64 distortions of the best so far, and r²SCAN relaxed 3 of the new forms that it gave. The lattice is the clean stack's. Every formation energy includes r²SCAN's step to a 4×4×1 mesh, which is −0.02 eV. The oxide's band edges are its bulk's in the same functional, lined up by the potential at its inner atoms. A glass's lie in the tails of its bands. The cell is neutral, so any charge on the defect comes from the electrodes, whose Fermi level sets it. Every value is for this cell's 9.9 × 10¹³ defects per cm², with no correction to a lone defect. Inside the oxide that density favours smaller charges, lowers a positive defect's levels and raises a negative one's. No value has vibrations or temperature.", "known_errors": "Against 10 measured barriers for electrons, in stacks with stoichiometric interfaces, HSE06 was 1.34 eV off on average (42% of their size), mostly too low. That failed our check, as it did no better between like cases than predicting no change. Against 8 measured barriers for electrons, in stacks with oxidised interfaces, HSE06 was 0.80 eV off on average (25% of their size), mostly too low. That failed our check, as it did no better between like cases than predicting no change. A defect's shift of the barrier had the measured sign in 9 of 9 cases in HSE06, as a median over sites, though 7 of those medians were under 0.1 eV. No formation energy or size of a shift was checked. Where this model's barriers differ from a real gate's, a defect inside the oxide can take another charge there, and its energy differs by about its charge times that. In r²SCAN, doubling the cell's area (at one k-point) lowered the formation energies of charged defects inside the oxide by 0.07 to 0.21 eV in HfO₂ (four cases, averaging 3.5% of their mean size) and by 0.4 to 0.5 eV in SiO₂ (three, 23%). It moved two in amorphous Al₂O₃ by −0.1 and +0.7 eV, the second of which had rebuilt the small cell's glass, and two at an interface by up to 0.06 eV. A harder search, from other random starts, agreed within 0.02 eV in 22 of 23 sampled cases, and lowered one O vacancy in a glass by 1.4 eV (23%). Both used only PET-MAD. Further starts from another learned potential lowered 5 of 50 cases by over 0.1 eV, by a median of 0.4 eV (19%) and up to 4.8, and the method says whether this case had those. No search annealed, so a lower form can still be missed, above all in a glass.", "notes": ["In r²SCAN Hf126 has left its site, 4.5 Å from the electrode's outer plane at interface 2, in the amorphous HfO₂, for a place 2.2 Å away and 3.1 Å from the electrode's outer plane at interface 2, in the amorphous HfO₂. O81 and Hf125 also moved by over 1.7 Å. So the values are of the defect together with that rearrangement.", "In HSE06 and r²SCAN the bonding also changed over 5 Å from the defect (9 bonds), which is particular to this model, and the bands' shifts include that dipole. Atoms there moved by up to 0.8 Å, so in another cell the energy could differ by half an eV or more.", "The barrier's shift is this form's, and not the defect's in general. In r²SCAN another form, in which no atom has left its site, is 2.00 eV higher, and at this cell's density shifts it by −0.28 eV instead of −0.99.", "With a free spin HSE06 makes a false magnet of this electrode (0.46 μB on its average atom), so its values here have no spin.", "With a free spin LAK makes a false magnet of this electrode (0.43 μB on its average atom), so its values here have no spin."], "conventions": "A formation energy exchanges atoms with O₂ molecules. Edges and peaks count from the Fermi level, and the near atoms' places from the defect, with z rising through the oxide from interface 1 to 2. The barrier runs from the Fermi level to the oxide's conduction edge, and HSE06's is for its own relaxed stack. The bands' shift fades towards a far electrode because the two are shorted. The barrier's shift follows that of the bands back to the nearer interface, and a positive one raises the electrode's effective work function. A peak is one in the density of Kohn–Sham states on the oxide's atoms near the defect, between −5 and +2.8 eV, and isn't a charge transition level. An orbital of both spins that lay wholly on those atoms would count as two states. The energy of moving this site's O atom elsewhere is the vacancy's formation energy plus that of the O in its new place, in a separate cell with r²SCAN's structure, so the two don't interact. A negative scavenging energy means that the electrode's interior would take it. An O that is added at the interface often takes another's site and pushes that one along it or into the oxide, so its energy depends on this model's structure.", "the_site_in_the_clean_stack_in_r²SCAN": [{"atom": "O111", "bonds_angstrom": ["Hf 2.03", "Hf 2.32", "Hf 2.34", "Hf 2.42"], "bader_charge": -1.37}], "formation_energy_eV": {"HSE06": 2.11, "LAK": 2.4, "r²SCAN": 2.43}, "scavenging_energies_eV": {"between the electrode's inner atoms": {"HSE06": 3.07, "LAK": 3.37, "r²SCAN": 3.44}}, "moving_its_O_to_the_nearer_interface_eV": {"HSE06": 0.91, "LAK": 0.94, "r²SCAN": 0.88}, "electron_barrier_of_the_clean_interface_eV": {"HSE06": 3.3, "LAK": 2.94, "r²SCAN": 2.88}, "shift_of_that_barrier_eV": {"HSE06": -1.03, "LAK": -1.02, "r²SCAN": -0.99}, "agreement_of_the_functionals": {"formation_energy": "the same sign in all, with a spread of 0.32 eV, or 14% of its mean size", "shift_of_the_barrier": "the same sign in all, with a spread of 0.04 eV, or 4% of its mean size"}, "relaxed_structure": {"HSE06": {"bonds_angstrom": {"Hf182": {"O81": 1.97, "O130": 2.05, "O203": 2.12, "O94": 2.14, "O114": 2.27, "Pt1": 2.86}, "Hf210": {"O124": 1.97, "O107": 2.01, "O117": 2.09, "O109": 2.15, "O146": 2.18, "O157": 2.43}, "Hf126": {"O135": 1.94, "O155": 2.12, "O203": 2.14, "O88": 2.14, "O107": 2.17, "O116": 2.37, "O162": 2.47}, "Hf175": {"O138": 2.08, "O124": 2.1, "O194": 2.13, "O82": 2.18, "O191": 2.19, "O171": 2.19, "O201": 2.21}}, "distances_across_the_vacancy_angstrom": {"Hf210–Hf126": {"now": 3.94, "clean": 3.25}, "Hf182–Hf126": {"now": 3.86, "clean": 3.39}, "Hf210–Hf175": {"now": 3.91, "clean": 3.56}, "Hf126–Hf175": {"now": 5.73, "clean": 3.68}, "Hf182–Hf210": {"now": 5.02, "clean": 3.8}, "Hf182–Hf175": {"now": 4.7, "clean": 4.17}}, "new_bonds_between_host_atoms_angstrom": {"Pt6–Pt10": 2.83, "Pt11–O107": 2.08, "Pt12–O203": 2.1, "Pt14–Pt28": 2.78, "Hf85–O94": 2.11, "O94–Hf125": 2.46, "O109–Hf140": 2.3, "O114–Hf182": 2.27, "O116–Hf126": 2.37, "O122–Hf131": 2.36, "Hf126–O155": 2.12, "Hf126–O162": 2.47, "O130–Hf182": 2.05, "O145–Hf151": 2.65, "O146–Hf210": 2.18, "O157–Hf210": 2.43, "O202–Hf205": 2.49}, "broken_bonds_angstrom": {"Pt4–O81": 3.54, "Pt7–O147": 2.73, "Pt15–Hf182": 3.7, "Pt15–Hf210": 4.34, "O90–Hf195": 2.88, "O101–Hf200": 3.18, "O107–Hf125": 4.4, "Hf125–O146": 3.77, "Hf126–O130": 3.93, "Hf126–O201": 4.42, "Hf132–O202": 3.16, "O135–Hf196": 3.86, "Hf141–O157": 3.17, "Hf141–O162": 3.21, "Hf169–O177": 2.85}, "largest_move_of_a_host_atom_angstrom": {"within 5 Å": 2.22, "beyond": 0.8}, "near_atoms_angstrom": {"O81": [1.12, 0.48, 0.64], "O124": [-1.38, -1.57, -1.01], "Hf182": [0.47, 2.33, 0.67], "Hf175": [0.43, -1.49, -2.07], "O130": [0.06, 2.45, -1.33], "O201": [-0.94, 0.13, -2.69], "O107": [-2.62, 0.03, 1.3], "Hf210": [-2.28, -1.87, 0.72], "O138": [1.7, 0.1, -2.53], "O117": [-0.53, -2.88, 1.29], "O194": [2.0, -2.38, -0.93], "Hf125": [3.05, 0.37, 1.13], "O203": [-1.51, 2.57, 1.39], "Hf163": [0.37, 1.47, -3.23], "Pt15": [0.14, 0.21, 3.67], "O94": [2.56, 2.65, 0.34], "O135": [-3.48, 1.01, -1.18], "O82": [-0.06, -3.54, -1.53], "Hf126": [-3.36, 1.92, 0.54], "O171": [-0.72, -2.2, -3.8], "O88": [-2.59, 3.59, -0.55], "O146": [-4.19, -1.7, -0.31], "O114": [0.16, 4.54, 0.21], "Pt1": [0.9, 2.9, 3.44], "O191": [1.79, -2.17, -3.65], "O157": [-2.62, -3.92, -0.54], "O109": [-3.52, -3.38, 1.6], "O155": [4.86, 1.61, 1.57], "O162": [-3.91, 4.09, 1.58], "O116": [4.96, 3.2, -0.45]}}, "r²SCAN": {"bonds_angstrom": {"Hf182": {"O81": 1.97, "O130": 2.04, "O203": 2.11, "O94": 2.15, "O114": 2.28, "Pt1": 2.86}, "Hf210": {"O124": 1.97, "O107": 2.01, "O117": 2.08, "O109": 2.14, "O146": 2.19, "O157": 2.46}, "Hf126": {"O135": 1.94, "O155": 2.12, "O203": 2.13, "O88": 2.15, "O107": 2.16, "O116": 2.38, "O162": 2.49}, "Hf175": {"O138": 2.08, "O124": 2.1, "O194": 2.13, "O82": 2.18, "O191": 2.19, "O171": 2.21, "O201": 2.22}}, "distances_across_the_vacancy_angstrom": {"Hf210–Hf126": {"now": 3.92, "clean": 3.27}, "Hf182–Hf126": {"now": 3.83, "clean": 3.39}, "Hf210–Hf175": {"now": 3.89, "clean": 3.54}, "Hf126–Hf175": {"now": 5.7, "clean": 3.67}, "Hf182–Hf210": {"now": 4.98, "clean": 3.81}, "Hf182–Hf175": {"now": 4.68, "clean": 4.12}}, "new_bonds_between_host_atoms_angstrom": {"Pt6–Pt10": 2.82, "Pt11–O107": 2.14, "Pt12–O203": 2.19, "Hf85–O94": 2.11, "O94–Hf125": 2.46, "O109–Hf140": 2.32, "O114–Hf182": 2.28, "O116–Hf126": 2.38, "O122–Hf131": 2.36, "Hf126–O155": 2.12, "Hf126–O162": 2.49, "O130–Hf182": 2.04, "O145–Hf151": 2.67, "O146–Hf210": 2.19, "O157–Hf210": 2.46, "O202–Hf205": 2.54}, "broken_bonds_angstrom": {"Pt4–O81": 3.51, "Pt7–O147": 2.76, "Pt15–Hf182": 3.68, "Pt15–Hf210": 4.31, "O90–Hf195": 2.84, "O94–Hf151": 3.54, "O101–Hf200": 3.15, "O107–Hf125": 4.4, "Hf125–O146": 3.75, "Hf126–O130": 3.9, "Hf126–O201": 4.38, "Hf132–O202": 3.13, "O135–Hf196": 3.83, "Hf141–O157": 3.14, "Hf141–O162": 3.18, "Hf169–O177": 2.85}, "largest_move_of_a_host_atom_angstrom": {"within 5 Å": 2.17, "beyond": 0.77}}}, "other_minima_without_the_electronic_search": {"r²SCAN": [{"eV_higher": 1.02}, {"eV_higher": 1.07}, {"eV_higher": 2.0}]}, "electrons": {"HSE06": {"oxide_edges_nearest_the_defect_in_the_clean_stack_eV": {"valence": -2.28, "conduction": 3.28}, "those_edges_as_the_layer_of_defects_shifts_them_eV": {"valence": -2.93, "conduction": 2.62}, "peaks_that_it_adds_in_that_gap": "none found", "bader_electrons_gained_by_the_electrode": 0.81, "bader_charges": {"Hf182": 2.67, "Hf210": 2.69, "Hf126": 2.73, "Hf175": 2.74}, "their_changes_from_the_clean_stack": {"Hf182": 0.04, "Hf210": 0.03, "Hf126": -0.04, "Hf175": -0.02}, "shift_of_the_oxide's_bands_eV_by_distance_from_that_interface": {"5 Å": -0.66, "8 Å": -0.62, "10 Å": -0.67, "13 Å": -0.49, "15 Å": -0.26}}, "LAK": {"oxide_edges_nearest_the_defect_in_the_clean_stack_eV": {"valence": -1.66, "conduction": 2.92}, "those_edges_as_the_layer_of_defects_shifts_them_eV": {"valence": -2.27, "conduction": 2.32}, "peaks_that_it_adds_in_that_gap": "none found", "bader_electrons_gained_by_the_electrode": 0.81, "bader_charges": {"Hf182": 2.67, "Hf210": 2.69, "Hf126": 2.73, "Hf175": 2.75}, "their_changes_from_the_clean_stack": {"Hf182": 0.05, "Hf210": 0.03, "Hf126": -0.05, "Hf175": -0.02}, "shift_of_the_oxide's_bands_eV_by_distance_from_that_interface": {"5 Å": -0.61, "8 Å": -0.61, "10 Å": -0.66, "13 Å": -0.45, "15 Å": -0.24}}, "r²SCAN": {"oxide_edges_nearest_the_defect_in_the_clean_stack_eV": {"valence": -1.58, "conduction": 2.86}, "those_edges_as_the_layer_of_defects_shifts_them_eV": {"valence": -2.17, "conduction": 2.27}, "peaks_that_it_adds_in_that_gap": "none found", "bader_electrons_gained_by_the_electrode": 0.75, "bader_charges": {"Hf182": 2.62, "Hf210": 2.65, "Hf126": 2.69, "Hf175": 2.7}, "their_changes_from_the_clean_stack": {"Hf182": 0.05, "Hf210": 0.04, "Hf126": -0.05, "Hf175": -0.02}, "spin_on_the_near_atoms_muB": 0.0, "shift_of_the_oxide's_bands_eV_by_distance_from_that_interface": {"5 Å": -0.6, "8 Å": -0.59, "10 Å": -0.64, "13 Å": -0.44, "15 Å": -0.24}}}, "run_times": ["search of the defect's forms with the learned potential PET-MAD, 3 runs (212 to 214 atoms): 288 to 365 s each on 16 vCPUs (AMD EPYC, Intel Xeon).", "relaxation with r²SCAN, 16 runs (213 to 214 atoms): 173 to 722 s each on 16 vCPUs (AMD EPYC, Intel Xeon).", "single point with r²SCAN, 8 runs (212 to 214 atoms): 204 to 2,622 s each on 32 vCPUs (AMD EPYC, AMD EPYC 9755, Intel Xeon).", "relaxation with r²SCAN, 9 runs (212 atoms): 607 to 1,486 s each on 32 vCPUs (AMD EPYC, AMD EPYC 9755, Intel Xeon).", "relaxations with a learned potential, and not DFT, 3 runs (212 to 214 atoms): 4 to 13 s each on one shared H100.", "single point with HSE06, 5 runs (213 to 214 atoms): 67 to 437 s each on one H200.", "relaxation with HSE06 (213 atoms): 41 s on one H200.", "relaxation with HSE06, 3 runs (212 to 213 atoms): 953 to 3,031 s each on 32 vCPUs (AMD EPYC, AMD EPYC 9755, Intel Xeon).", "single point with HSE06 (212 atoms): 3,711 s on 32 vCPUs (AMD EPYC 9755).", "single point with LAK (213 atoms): 2,250 s on 32 vCPUs (AMD EPYC).", "single point with LAK, 4 runs (212 to 214 atoms): 435 to 1,148 s each on 16 vCPUs (AMD EPYC, AMD EPYC 9755, Intel Xeon).", "survey of an interstitial's places with the learned potential PET-MAD, 2 runs (214 atoms): 196 to 223 s each on 16 vCPUs (AMD EPYC, Intel Xeon).", "single point with PBEsol, 3 runs (213 to 214 atoms): 351 to 649 s each on 32 vCPUs (AMD EPYC)."]}